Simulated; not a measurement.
{"formula": "Ca2Ni3IrAs4", "space_group": "P-4m2", "property": "relaxed structure and formation energy", "method": {"name": "r²SCAN", "program": "dft", "known_error": "On magnetic metals in our tests, it missed measured formation enthalpies by 0.08 eV per atom and volumes by 2% on average. Its competing phases and elements may have used any of our builds. Put on one zero, their energies agreed within 0.13 meV per atom in nine of ten, but about one magnetic run in fifty ended in another state."}, "notes": ["A learned potential took the relaxation's first steps, and DFT finished it. No distortion of lower symmetry was looked for, except any that an order of spins or orbitals brings, so the crystal may be unstable against one.", "The values with spin–orbit coupling rest on a further run, with no atom moved and the spins started along c. All the others leave it out.", "The hull is built from a list of measured and predicted phases of these elements, in the same method. Most of those were relaxed by a learned potential and then loosely by DFT, which in a few left the potential's cell as it was.", "In our tests the cohesive energies of 22 transition metals missed by 0.4 eV per atom on average, and a compound carries its elements' errors in proportion.", "The states at the Fermi level are averaged over about 0.1 eV.", "A label such as Ni1 counts that element's sites, in the structure's order.", "Our list of phases has no other structure of this formula, so none was compared.", "r²SCAN can give a metal moments that are too large, or that the real one lacks, and can choose the wrong order."], "caution": "Some of these results are doubtful; see the notes after them.", "values": {"formation_energy_eV_per_atom": -0.696, "energy_above_hull_meV_per_atom": 35, "cohesive_energy_eV_per_atom": 4.37, "band_gap_eV": 0.0, "states_at_fermi_level_per_eV_per_atom": 0.53, "unenhanced_sommerfeld_coefficient_mJ_per_K2_per_mol_of_atoms": 1.25, "density_g_per_cm3": 7.51, "volume_Å3_per_atom": 16.55, "magnetic_order": "ferromagnetic", "kind_of_order_is_decided_in_this_method": false, "net_moment_μB_per_formula_unit": 0.78, "formation_energy_with_spin_orbit_eV_per_atom": -0.694, "band_gap_with_spin_orbit_eV": 0.0, "states_at_fermi_level_with_spin_orbit_per_eV_per_atom": 0.51, "dimensions_of_bonding": 3, "is_polar": false, "nearest_neighbours_Å": {"Ni–As": 2.32, "Ir–As": 2.48, "Ca–As": 3.11}, "neighbours": {"Ca": "8 As (4 at 3.11 and 4 at 3.15 Å) and 6 Ni (4 at 3.16 and 2 at 3.23 Å)", "Ni1": "4 As at 2.48 Å and 4 Ir at 2.91 Å [NiAs₄ tetrahedron]", "Ni2": "5 As (1 at 2.32 and 4 at 2.37 Å) [distorted NiAs₅ square pyramid]", "Ir": "4 As at 2.48 Å and 4 Ni at 2.91 Å [IrAs₄ tetrahedron]", "As1 and As2": "4 Ni at 2.37 Å and 4 Ca at 3.15 Å", "As3": "3 Ni (1 at 2.32 and 2 at 2.48 Å), 2 Ir at 2.48 Å and 4 Ca at 3.11 Å"}, "shortest_distances_of_other_pairs_Å": {"Ca–Ir": 3.23, "Ni–Ni": 3.74}, "lowest_mixture_of_other_formulas": [{"formula": "CaNi3As2", "space_group": "C2/m", "share_of_atoms": 0.6, "formation_energy_eV_per_atom": -0.635, "structure_is_from": "Alexandria"}, {"formula": "IrAs2", "space_group": "P2_1/c", "share_of_atoms": 0.15, "formation_energy_eV_per_atom": -0.555, "structure_is_from": "the Materials Project"}, {"formula": "Ca4As3", "space_group": "Pbam", "share_of_atoms": 0.131, "formation_energy_eV_per_atom": -1.372, "structure_is_from": "the Materials Project"}, {"formula": "Ca4Ir8As7", "space_group": "P2_1/m", "share_of_atoms": 0.119, "formation_energy_eV_per_atom": -0.728, "structure_is_from": "the Materials Project"}], "energy_above_that_mixture_meV_per_atom": 35}, "structure": {"cell": {"a": 4.119, "c": 9.752}, "sites": [["Ca", "2g", 0, 0.5, 0.2551], ["Ni", "1a", 0, 0, 0], ["Ni", "2g", 0, 0.5, 0.62], ["Ir", "1b", 0.5, 0.5, 0], ["As", "1c", 0.5, 0.5, 0.5], ["As", "1d", 0, 0, 0.5], ["As", "2g", 0, 0.5, 0.8581]], "relaxed_in": "r²SCAN", "before_relaxation": {"source": "a calculated one from the Alexandria database", "space_group": "P-4m2", "cell": {"a": 4.193, "c": 9.7}, "sites": [["Ca", "2g", 0, 0.5, 0.2541], ["Ni", "1a", 0, 0, 0], ["Ni", "2g", 0, 0.5, 0.621], ["Ir", "1b", 0.5, 0.5, 0], ["As", "1c", 0.5, 0.5, 0.5], ["As", "1d", 0, 0, 0.5], ["As", "2g", 0, 0.5, 0.8619]]}}, "notes_on_the_results": {"notes": ["Through its 8 As, Ca shares faces with 4 Ca and 5 Ni, edges with 4 Ca, 2 Ni and 2 Ir, and corners with 4 Ca, 8 Ni and 4 Ir. Through its 4 As, Ni1 shares edges with 4 Ca and 4 Ir, and corners with 8 Ca and 8 Ni (Ni–As–Ni 112 to 124°). Through its 5 As, Ni2 shares faces with 5 Ca, edges with 4 Ni, and corners with 4 Ca, 6 Ni (Ni–As–Ni 121 to 124°) and 2 Ir. Through its 4 As, Ir shares edges with 4 Ca and 4 Ni, and corners with 8 Ca, 4 Ni and 4 Ir (Ir–As–Ir 112°).", "The formation energy is relative to fcc Ca, ferromagnetic fcc Ni, fcc Ir and black As (not its usual form).", "The magnetic order is undecided, since the lowest states are too close to rank with confidence."]}, "run_times": {"relaxation_and_ground_state": ["The learned potential PET-OMat, first guess at the structure, which DFT may not use (10 atoms): 8 s on 4 vCPUs (AMD EPYC).", "r²SCAN single point, 9 runs: from 10 s (10 atoms, 196 k-points, light settings) to 49 s (20 atoms, 98 k-points, spin-polarised, light settings) on 4 vCPUs (AMD EPYC), summing to 3.9 min.", "r²SCAN single point, 6 runs (spin-polarised): from 20 s (10 atoms, 576 k-points) to 54 s (20 atoms, 288 k-points) on 16 vCPUs (AMD EPYC), summing to 3.7 min.", "r²SCAN relaxation, 3 runs (spin-polarised): from 21 s (10 atoms, 256 k-points, 5 steps) to 39 s (20 atoms, 128 k-points, 4 steps) on 16 vCPUs (AMD EPYC), summing to 89 s.", "r²SCAN single point (20 atoms, 128 k-points, spin-polarised, light settings): 1.9 min on 16 vCPUs (AMD EPYC).", "r²SCAN single point with band energies (10 atoms, 576 k-points, bands at 144 k-points, spin-polarised): 33 s on 16 vCPUs (AMD EPYC).", "r²SCAN single point with density of states (10 atoms, 147 k-points, 1,176-point k-mesh for the density of states, spin-polarised): 21 s on 16 vCPUs (AMD EPYC).", "r²SCAN+SOC single point with density of states (10 atoms, 147 k-points, 1,176-point k-mesh for the density of states): 49 s on 16 vCPUs (AMD EPYC).", "Together these used 2.6 vCPU-hours."]}}